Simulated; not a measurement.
{"formula": "SiAs2", "space_group": "Pa-3", "property": "relaxed structure and ground state", "method": {"name": "BLYP", "program": "dft", "in_general": "The crystal is relaxed with density functional theory in a plane-wave PAW code, using BLYP, a GGA functional, with spin. DFT starts from a learned potential's guess (PET-MAD or PET-OMat) where that lies near the starting structure, and from the starting structure too where the guess goes far. A few collinear magnetic orders are tried wherever a moment survives, and the relaxation keeps the starting symmetry unless such an order lowers it. All this is at 0 K, for perfectly ordered crystals, without zero-point energy, spin–orbit coupling, a Hubbard U or long-range dispersion forces."}, "structure": {"cell": {"a": 6.28}, "sites": [["Si", "4a", 0, 0, 0], ["As", "8c", 0.3863, 0.3863, 0.3863]], "relaxed_in": "BLYP", "starting_structure": "a calculated one from the Materials Project", "before_relaxation": {"space_group": "Pa-3", "cell": {"a": 6.104}, "sites": [["Si", "4a", 0, 0, 0], ["As", "8c", 0.3843, 0.3843, 0.3843]]}}, "values": {"volume_Å3_per_atom": 20.64, "density_g_per_cm3": 4.77, "formation_energy_eV_per_atom": 0.236, "band_gap_eV": 0.0, "magnetic_order": "none"}, "notes_on_the_results": {"notes": ["Relaxed SiAs₂: space group Pa-3, 12 atoms in the primitive cell, 20.64 Å³ per atom, 4.77 g/cm³", "Neighbours: Si has 6 As at 2.63 Å [SiAs₆ octahedron, angles 86 to 94°]. As has 1 As at 2.47 Å and 3 Si at 2.63 Å.", "Formation energy: 0.236 eV per atom, from Si (space group Fd-3m) and grey As (space group R-3m).", "Magnetism: no moments survive from a start with parallel spins.", "Band gap (BLYP): none, so it is a metal. Its electrons could fill whole bands, but these overlap the next by at least 0.76 eV. The density of states at the Fermi level, averaged over about 0.1 eV, is 0.29 per eV per atom."]}, "run_times": {"this_calculation": ["BLYP single point, 4 runs (12 atoms): from 4 s (128 k-points, light settings) to 8 s (432 k-points) on 4 vCPUs (AMD EPYC), summing to 23 s.", "BLYP relaxation (12 atoms, 250 k-points, 5 steps): 11 s on 4 vCPUs (AMD EPYC).", "BLYP single point with band energies (12 atoms, 250 k-points, bands at 60 k-points): 10 s on 4 vCPUs (AMD EPYC).", "Together these used 2.9 vCPU-minutes."]}}